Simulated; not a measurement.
{"formula": "WNiPt3", "space_group": "C2/c", "property": "Bader charges", "method": {"name": "r²SCAN, with Bader's analysis of the density", "program": "our DFT code", "known_error": "In our tests on over 100 crystals, our DFT code's and VASP's mean charges of an element differed by 0.01 e in the median, and by about 0.3 e at most, in perchlorates, where our DFT code's match a calculation with all the electrons."}, "notes": ["Sites are numbered by element in the order of the structure's list, and are given only where an element's atoms differ by 0.05 e or more.", "A Bader charge is not an oxidation state: in a salt it's usually smaller, and in an alloy it also counts how the atoms share the space.", "Our own script averages the atoms' charges, and gives any maximum of the density on a bond between two like atoms of a non-metal or metalloid to those atoms.", "Electrons between the atoms, as in an electride, count as an atom's unless the density has a maximum there.", "The values leave out spin–orbit coupling."], "values": {"mean_charges_e": {"W": 1.32, "Ni": 0.2, "Pt": -0.5}, "charges_of_unlike_sites_e": {"Pt1": -0.39, "Pt2": -0.64, "Pt3": -0.48}, "mean_basin_volumes_Å3": {"W": 12.8, "Ni": 10.5, "Pt": 16.2}}, "structure": {"cell": {"a": 4.704, "b": 13.81, "c": 4.689, "beta": 109.26}, "sites": [["W", "4e", 0, 0.1489, 0.25], ["Ni", "4e", 0, 0.3464, 0.25], ["Pt", "4e", 0, 0.5563, 0.25], ["Pt", "4e", 0, 0.7509, 0.25], ["Pt", "4e", 0, 0.9467, 0.25]], "relaxed_in": "r²SCAN", "starting_structure": "a calculated one from the Alexandria database"}, "ground_state": {"method": "r²SCAN", "program": "our DFT code", "energy_above_hull_meV_per_atom": 30, "magnetic_order": "none"}, "run_times": {"this_property": ["Our DFT code, r²SCAN single point with Bader charges (10 atoms, 675 k-points): 22 s on 16 vCPUs (AMD EPYC)."]}}